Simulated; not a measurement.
{"formula": "MoAl4", "space_group": "Cm", "property": "surface energy and work function", "of": {"face": "(0 0 1)", "terminations": ["Al, with Mo at 0.81 Å beneath it as cut", "2 Al, with 2 Al at 0.75 Å beneath it as cut"]}, "method": {"name": "r²SCAN on a slab", "program": "dft", "known_error": "In our r²SCAN tests, work functions were 0.2 eV too low on average and up to 0.7 (37 faces of 16 crystals), and five elements' mean surface energies within 21% of measurement; compounds' are untested."}, "notes": ["The surface stress is rough: in our test on one face of a metal, it went from 0.8 to 1.9 N/m with the mesh and the thickness.", "The cut isn't flat, but goes round some atoms.", "The cut breaks 36.7 Al–Al (2.65 to 3.10 Å), 15.1 Mo–Al (2.62 to 2.80 Å) and 4.3 Mo–Mo (3.34 Å) bonds per nm², for the two new faces together.", "The slab's two sides differ, so its energy and stress are their means, and any pair of numbers is in the order of the terminations.", "The slab is bare and stoichiometric. A learned potential (PET-OMat) chose its cut and starting positions, from which r²SCAN relaxed it, with its middle held. A reconstruction may have been missed, and no other thickness was tried."], "values": {"mean_surface_energy_J_per_m2": 1.77, "work_function_eV": [4.22, 4.23], "mean_tensile_surface_stress_averaged_over_directions_N_per_m": 0.8, "outer_atoms_move_out_from_slab_middle_A": [{"Al": -0.37}, {"Al": -0.07}]}, "structure": {"cell": {"a": 5.239, "b": 17.703, "c": 5.194, "beta": 99.67}, "sites": [["Mo", "2a", 0, 0, 0], ["Mo", "4b", 0.1579, 0.3629, 0.6616], ["Al", "2a", 0.4883, 0, 0.8419], ["Al", "2a", 0.8433, 0, 0.4811], ["Al", "4b", 0.171, 0.1176, 0.7743], ["Al", "4b", 0.2924, 0.2336, 0.4127], ["Al", "4b", 0.3147, 0.3755, 0.1841], ["Al", "4b", 0.3353, 0.0768, 0.302], ["Al", "4b", 0.4655, 0.2492, 0.9204]], "relaxed_in": "r²SCAN", "starting_structure": "a calculated one from the Materials Project", "slab": {"atoms": 45, "thickness_A": 15.4, "surface_cell": {"a": 5.24, "b": 9.23, "gamma": 73.5}}}, "ground_state": {"method": "r²SCAN", "program": "dft", "energy_above_hull_meV_per_atom": 44, "magnetic_order": "none"}, "notes_on_the_results": {"notes": ["Another cut of this face gives 1.71 J/m², as the mean of its two sides."]}, "run_times": {"this_property": ["The learned potential PET-OMat, screening and relaxations of candidate slabs, 3 runs (at most 112 atoms): from 72 s (1 face) to 4.0 min (15 faces) on 16 vCPUs (Intel Xeon), summing to 6.8 min.", "r²SCAN relaxation in a fixed cell, 4 runs (cell with vacuum): from 3.1 min (45 atoms, 28 k-points, 5 steps) to 7.2 min (45 atoms, 28 k-points, 6 steps) on 16 vCPUs, summing to 21 min.", "r²SCAN single point, 7 runs: from 41 s (15 atoms, 990 k-points) to 91 s (45 atoms, 66 k-points, cell with vacuum) on 16 vCPUs, summing to 7.2 min.", "Together these used 9.3 vCPU-hours.", "These runs were for 4 cuts of its faces together."]}}